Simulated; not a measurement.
{"formula": "Y5Ge3O", "space_group": "P6_3/mcm", "property": "barrier to an atom's migration", "of": {"atom": "O", "mechanism": "interstitial", "path": "the easiest"}, "method": {"name": "r²SCAN in a supercell, on paths from nudged elastic bands in the learned potential PET-MAD", "program": "The DFT code, with UPET 0.3.1 and ASE 3.30 for the paths", "known_error": ""}, "notes": ["The barrier is the least energy, above the lowest form of one isolated interstitial, at which the hops that were found join into an endless path. The energy to make the interstitial, its binding to other defects, and zero-point motion are left out.", "The supercell has 54 atoms and repeats every 10.5 Å, with the crystal's lattice held. The interstitial is neutral, since the crystal is a metal.", "The potential's own figures, the hops' lengths and the size corrections come from structures that the learned potential PET-MAD relaxed and DFT didn't. The potential was trained on r²SCAN.", "Each energy has its own size correction, for the strain between the defect and its periodic copies, which the potential finds in a cell of 216 atoms.", "The search follows a limited number of forms and hops, and can miss a lower path.", "Fixed settings of the search for hops, unless a run says otherwise: BFGS relaxes the defect's forms to 0.015 eV/Å or for 150 steps, whichever comes first. Each hop is first relaxed halfway along, in up to 5 of the roomiest ways past the atoms in between. Only hops that may bear on a barrier, and a few more, get a band, by one of those ways. Another way gets one only if its middle lies below that band's top, so a lower way can be missed. A band starts with 5 to 9 images between its ends, and has springs of 1 eV/Å² and the improved tangent. FIRE moves it to 0.3 eV/Å or for 25 steps, and then, with its top image climbing and looser limits for the others, to 0.04 eV/Å or for 80 steps. A band that passes a resting place is split there. A top image that hasn't settled is then moved on its own, by BFGS. A hop is given up if its ends relax to other places, if over 0.12 eV/Å is left on its top image, or if an atom jumps over 2.2 Å between images. In a larger cell BFGS relaxes each form and saddle to 0.01 eV/Å or for 110 steps, with a saddle kept from moving along its unstable mode, or along its band if none is found. It counts as lost there if its fastest atom's distance to one of its 4 nearest neighbours changes by over 0.3 Å. Any band still running 120 minutes into the search is stopped, and so is any relaxation at 180 minutes.", "Fixed settings of the denser bands in PET-MAD: up to 12 hops that still have no saddle, and may decide the easiest path or the barrier that was asked for, get such bands from two starts, and keep the lower. Those have 7 to 35 images between their ends, whatever number the run has set, and springs of 5 eV/Å². FIRE moves them whole for up to 250 steps, and only then do their top images climb, by BFGS. They are given up 220 minutes into the search, and in this potential the search's other two limits on time are 180 minutes longer than usual.", "Fixed settings of DFT's correction of a hop: it takes up to 10 quasi-Newton steps, which start from the potential's force constants and move no atom over 0.2 Å. They end once the next is predicted to change the energy by under 0.02 eV, or 0.06 after the last that is allowed, and that change is added. A saddle whose first forces reach 0.15 eV/Å (rms) is also tested by a step off it, if any step is left."], "values": {"barrier_eV": 0.71, "path_crosses_the_crystal": "along c", "hops_calculated_in_DFT": [{"between": "form B and form B", "atoms_move_by_Å": [1.21, 1.2], "saddle_above_the_lowest_form_eV": 0.71}], "energy_above_the_lowest_form_eV": {"form A": 0.0, "form B": 0.71}, "neighbours_of_the_atom_that_moves_farthest": {"at_the_limiting_saddle": "3 Y at 2.11 Å and 2 O at 2.48 to 2.61 Å", "nearest_other_atom_there": "Y at 3.29 Å", "nearest_Y_there_had_they_not_moved": "2.03 Å", "nearest_Y_when_it_is_on_its_lattice_site": "6 at 2.50 Å"}, "size_correction_in_the_barrier_eV": -0.13, "by_the_learned_potential_alone": {"barrier_eV": 0.67, "energies_along_the_limiting_hop_without_size_correction_eV": [0.65, 0.68, 0.74, 0.79, 0.8, 0.75, 0.72], "limiting_hop_bows_by_Å": 0.0}}, "structure": {"cell": {"a": 8.433, "c": 6.286}, "sites": [["Y", "4d", "1/3", "2/3", 0], ["Y", "6g", 0.2306, 0, 0.25], ["Ge", "6g", 0.6024, 0, 0.25], ["O", "2b", 0, 0, 0]], "relaxed_in": "r²SCAN", "starting_structure": "a guess, made by putting other elements into another crystal's structure, and relaxing or resizing it with learned potentials"}, "ground_state": {"method": "r²SCAN", "program": "dft", "energy_above_hull_meV_per_atom": 7, "magnetic_order": "none"}, "notes_on_the_results": {"notes": ["As the potential relaxes it, without DFT, the interstitial can rest in several forms. Form A is at (0.28, 0.28, 0.06), with 1 Ge at 2.16 Å and 3 Y at 2.19 to 2.38 Å. Form B, which is 0.56 eV higher, is a pair of O atoms 2.40 Å apart, in place of one on a site of O.", "On the potential's interstitial and saddle, r²SCAN found forces of 0.10 eV/Å (rms). Relaxing them in r²SCAN moved atoms by up to 0.04 Å. That took 1 step for the interstitial and 1 step for the saddle.", "Of 24 candidate hops, the potential has a finished band for 19. The search dropped 2 of the 24 beforehand, for lying over about 5 eV halfway or for sliding to another resting place. With no correction for the cell's size, it has the limiting hop's top at 0.80 eV. The lowest hops that this calculation left to the potential are one from form A to form A, of 2.53 Å along ⟨201⟩, with its top at 0.51 eV; one from form A to form A, in which 2 atoms move together, by 2.43 and 2.43 Å, at 0.78 eV; one from form A to form B, in which 2 atoms move together, by 2.85 and 1.20 Å, at 0.83 eV. Those with no finished band include one from form A to form A, in which 2 atoms move, by 3.65 and 3.65 Å, whose roughly relaxed middle lies at 1.25 eV.", "Joining hops into one network in all three directions takes 1.36 eV, by a calculation that rests partly on structures which only the potential relaxed.", "In the supercell the potential has 0.80 eV for the saddle that limits its own easiest path, and on the same structures, with no atom moved, a second potential, PET-OMat, has 0.79 eV."]}, "run_times": {"this_property": ["The learned potential PET-MAD, relaxations and nudged elastic bands for an interstitial's hops, then single points of the smaller cell in PET-OMat (55 atoms, at least 19 paths, minima and saddles relaxed again with 217 atoms): 2.3 h on 16 vCPUs (AMD EPYC).", "The learned potential PET-MAD, finite-difference Hessian to precondition DFT's steps, 3 runs (55 atoms): 40 to 47 s each on 4 vCPUs (AMD EPYC), summing to 2.2 min.", "r²SCAN single point, 6 runs (55 atoms, 54 k-points): 28 to 83 s each on 16 vCPUs (AMD EPYC), summing to 5.8 min.", "Together these used 38 vCPU-hours."]}}